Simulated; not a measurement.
{"material": "amorphous Si₇₅Zr₂₅ oxynitride with 40% N", "nominal_atomic_percent": {"N": 25.0, "O": 37.5, "Si": 28.13, "Zr": 9.38}, "how_its_cells_were_made": "The learned potential PET-MAD-S 1.6 cooled 6 melts of about 96 atoms (starting temperature 4000 to 4300 K) at 88 to 96 K/ps, with its pressure corrected to DFT's, to 45% of their starting temperature, and then to 300 K in a few ps. VASP, in r²SCAN+rVV10 without spin, then relaxed each glass's atoms and volume at 0 K. Springs kept the hot anions from pairing. So fast a quench leaves more disorder than a real glass has, and the composition may really crystallise or unmix.", "cells": 6, "density": {"method": "The volume that VASP's r²SCAN+rVV10 gave after the learned potential's quench.", "known_error": "It was 4% from the measured density (root mean square) in 45 oxide glasses and dense films.", "g_per_cm3": 3.41}, "thermal_conductivity": {"method": "Calculated by the harmonic theory of Allen and Feldman, in r²SCAN+rVV10 without spin, by our plane-wave PAW DFT code. That relaxed each cell's atoms again at its volume, to 0.003 eV/Å, and found its force constants by perturbation theory, at 500 eV and Γ. They were interpolated to 4×4×4 wavevectors, with the long-ranged forces of the Born charges. A mode's diffusivity sums its couplings to the others by the heat flux, and we gave that sum's delta function a Gaussian's standard deviation of 1.6 meV, which is four spacings of the lower half of the modes. The modes have Bose–Einstein statistics, and the structure is frozen at every temperature. Anharmonicity, the long free paths of sound waves, any electrons' heat and a film's interfaces are left out.", "known_error": "It usually reads low, and it failed its check on films. For about 55 bulk oxide glasses at room temperature, it gave a median 0.8 of the measured value, and 0.65 to 1.1 for eight in ten. About a quarter of those were measured as diffusivities, which we multiplied by our own heat capacities. For 19 oxide and nitride films the median was 0.8 too, but that range was 0.5 to 1.6, and it predicted the changes between one laboratory's films no better than assuming none. In–Zn and In–Ga–Zn oxides read 0.45 to 0.75, and no oxide of Hf or Zr could be checked. Other temperatures are nearly unchecked, and the cold values can be much lower still, as Si₃N₄'s was at 100 K.", "numerical_tests": "In tests on three to fourteen oxide cells each, other k-points, a higher cutoff or HSE06 moved the value at 300 K by under 2%. Twice the atoms moved Al₂O₃'s by 2%, and SiO₂'s by −1 ± 8%. VASP's force constants, with our own sum, agreed within 3% in two cells.", "cautions": ["Some of these results are doubtful; see the notes after them."], "at_300_k_w_per_m_k": 0.893, "its_standard_error_over_the_cells": 0.02, "by_cell_at_300_k_w_per_m_k": {"1": 0.934, "2": 0.806, "3": 0.913, "4": 0.918, "5": 0.877, "6": 0.908}, "thermal_diffusivity_at_300_k_mm2_per_s": 0.443, "by_temperature_w_per_m_k": {"100 K": 0.411, "150 K": 0.59, "200 K": 0.72, "250 K": 0.818, "300 K": 0.893, "400 K": 0.995, "500 K": 1.06, "600 K": 1.1}, "notes_on_the_results": {"cautions": ["In cells 1 and 6, some interpolated modes away from Γ are imaginary, and are left out.", "In cell 1, halving or doubling the Gaussian changes the value at 100 K by 14%."]}}, "minimum_thermal_conductivity": {"method": "Cahill and Pohl's formula, for comparison, with the speeds of sound from Voigt's averages of VASP's r²SCAN+rVV10 elastic constants. For those a learned potential proposed how the ions follow a strain.", "known_error": "For about 75 oxides and nitrides, the value at 300 K was a median 1.0 times the measured one, and 0.7 to 1.6 for eight in ten. Such cells' Young's moduli average about a fifth under the measured ones, so the speeds are probably a tenth low.", "longitudinal_and_transverse_speeds_km_per_s": [6.96, 3.85], "at_300_k_w_per_m_k": 1.2, "at_high_temperature_w_per_m_k": 1.5}, "thermodynamics": {"method": "Our harmonic sums over the same r²SCAN+rVV10 modes of our DFT code, at constant volume.", "known_error": "They weren't checked against measurements. They leave out anharmonicity, expansion, the glass transition and the configurational entropy.", "heat_capacity_j_per_g_k": {"100 K": 0.196, "150 K": 0.32, "200 K": 0.427, "250 K": 0.517, "300 K": 0.591, "400 K": 0.7, "500 K": 0.772, "600 K": 0.819}, "vibrational_entropy_at_300_k_j_per_k_and_mole_of_atoms": 13.8, "zero_point_energy_mev_per_atom": 98.1}, "vibrations": {"method": "Our sums over the same harmonic r²SCAN+rVV10 modes and Allen–Feldman diffusivities of our DFT code, with the cells pooled. A participation ratio is 1 where all atoms share a mode's energy equally.", "known_error": "They weren't checked against measurements. In four cells of various glasses, VASP's wavenumbers agreed within about 5 cm⁻¹ (root mean square). So small a cell describes the lowest band poorly, and overstates a localised mode's participation ratio.", "columns": ["per cent of the modes", "their mean diffusivity in mm²/s", "per cent of the conductivity at 300 K", "their mean participation ratio at Γ", "per cent of the infrared intensity at Γ, by the Born charges of every cell"], "by_wavenumber_per_cm": {"0 to 100": [4.1, 0.977, 14.4, 0.22, 0.3], "100 to 200": [12.1, 0.629, 26.8, 0.34, 1.7], "200 to 300": [13.4, 0.467, 20.4, 0.42, 3.8], "300 to 400": [12.8, 0.391, 14.6, 0.45, 5.5], "400 to 500": [11.3, 0.337, 9.7, 0.42, 9.3], "500 to 600": [9.0, 0.287, 5.5, 0.36, 8.2], "600 to 700": [6.7, 0.25, 2.9, 0.3, 7.7], "700 to 800": [6.8, 0.202, 1.9, 0.25, 9.9], "800 to 900": [6.3, 0.173, 1.2, 0.18, 16.7], "900 to 1000": [7.1, 0.204, 1.2, 0.18, 17.8], "1000 to 1100": [6.2, 0.255, 1.0, 0.16, 12.8], "1100 to 1200": [3.4, 0.21, 0.3, 0.09, 5.3], "1200 to 1300": [0.6, 0.06, 0.0, 0.03, 1.0]}}, "dielectric_response": {"method": "Perturbation theory in r²SCAN+rVV10 by our DFT code, on a shifted 2×2×2 mesh, with the ions' part from the harmonic modes at Γ. One soft mode can dominate that part in a cell, so these are medians over every cell.", "known_error": "These weren't themselves checked against measurements. In 356 oxide cells both constants were a median 2% above those of a method in VASP, whose static constant erred by about 25% against measured oxides. That one was 1.6 to 1.8 times too high for five of nine films with much La or Zr, and only 0.4 to 0.6 of the four highest measured constants, those of Nb₂O₅, SrTa₂O₆, LaLuO₃ and a bismuth borate.", "electronic_dielectric_constant": 3.66, "static_dielectric_constant": 9.9, "mean_born_charges_e": {"N": -2.44, "O": -2.04, "Si": 3.37, "Zr": 4.53}}, "run_times": ["r²SCAN+rVV10 relaxation, perturbation theory with a field and Allen–Feldman sums in our DFT code, 6 runs (96 atoms): 370 to 525 s each on 16 vCPUs (AMD EPYC)."]}